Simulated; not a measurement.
{"formula": "AlSb", "space_group": "F-43m", "property": "a dopant's or impurity's charge states, levels and formation energy", "of": {"defect": "Sn on Sb's site"}, "series": ["Guests on Sb's site in AlSb (F-43m)", "Sn on Sb's site in different crystals"], "results": {"r²SCAN+rVV10": {"method": {"name": "r²SCAN+rVV10 supercell at one k-point, searched from several starting structures in PBEsol, corrected for its size, and set against HSE06's band edges, with the energies of the states that are stable or nearly so from a larger supercell of 128 atoms at four k-points", "program": "VASP 6.6.1 for the supercells and the alignment of the band edges, and our DFT code for the host's permittivities, gap in HSE06 and competing phases, with our own scripts for the search, the relaxations and the size correction", "known_error": "As it's run here, 23 levels of single acceptors were 0.20 eV from measured ones on average, or 48% of their mean depth, and mostly too deep. It gave no value for 1 more, which may be the harder ones. The tests of the method as it's run here weren't blind: the calculation, and our rules for which values count, were refined after results on those cases had been seen, though nothing was fitted to them. With earlier builds and no larger supercell, a blind test missed our pass mark on 15 acceptors, whose depths were 0.20 eV from measured ones on average (75% of the mean depth), and mostly too large. Localised holes have come out as much as 0.8 eV too deep, which for Zn in Ga₂O₃ was 108% of the measured depth. Formation energies were checked only for 8 interstitial 3d metals in Si, and were 0.43 eV (16%) from measured ones on average, and mostly too low.", "formation_energies": "They are VASP's, all raised by 0.05 eV, which is our DFT code's difference from it on single points at a charge of −1, each with its own elements. That is because VASP's PAW files here are lighter."}, "values": {"host_band_gap_in_HSE06_eV": 1.76, "stable_charges": [0, -1], "further_charges_may_be_stable": true, "transition_levels": [{"charges": "0/-1", "rests_on": "the carrier's orbital in the distorted cell without it, which avoids self-interaction", "above_valence_band_eV": 0.28, "below_conduction_band_eV": 1.48}], "formation_energy_with_fermi_level_at_valence_band_top_eV": {"+1": 1.24, "0": 1.11, "-1": 1.39}, "formation_energy_with_fermi_level_in_mid_gap_eV": 0.51, "growth_for_these_energies": {"favours_the_defect": "most", "chemical_potentials_from_elements_at_0_K_eV": {"Sn": 0.0, "Sb": -0.48}, "in_equilibrium_with": ["elemental Al", "elemental Sn"]}, "unpaired_electrons": {"0": 1, "-1": 0}}, "bader_charges": {"method": "Bader's partition of r²SCAN+rVV10's density in our DFT code, on VASP's structures and spins, in units of e. They are usually much smaller than formal charges.", "by_the_cell's_charge": {"−1": {"guest": -1.95, "atom_that_it_replaces": -1.84, "nearest_neighbours": [{"element": "Al", "count": 4, "mean_charge": 1.76, "in_the_perfect_crystal": 1.84}]}}}, "second_code": {"method": "Our DFT code repeated the stable states in r²SCAN+rVV10 as single points on VASP's structures and spins, with its own PAW files and its own energies of the elements. It then searched each for a lower electronic state, with the spin free and the atoms held. The structures, the band edges, any change in a larger supercell and any hydrogen-like estimate are taken from the first calculation, so those aren't checked. For a localised carrier only the closed shell at its structure was repeated, since its energy is taken from that.", "levels_above_valence_band": {"(0/−1)": {"VASP_eV": 0.28, "dft_eV": 0.29, "difference_as_percent_of_the_gap": 0.6}}, "formation_energy_from_the_elements_in_mid_gap": {"VASP_eV": 0.94, "dft_eV": 0.99, "difference_as_percent": 5.1}, "search_by_charge": {"−1": "It found no state more than 0.05 eV lower."}}}, "HSE06": {"method": {"name": "HSE06 supercell at one k-point, with the atoms relaxed from where r²SCAN+rVV10 left them after a search in PBEsol, and corrected for its size, with r²SCAN+rVV10's changes of energy in a larger supercell of 128 atoms at four k-points", "program": "Our DFT code, after the semilocal runs in VASP 6.6.1, with our own scripts for the search, the relaxations and the size correction", "known_error": "As it's run here, 22 levels of single acceptors were 0.12 eV from measured ones on average, or 29% of their mean depth. It gave no value for 2 more, which may be the harder ones. The tests of the method as it's run here weren't blind: the calculation, and our rules for which values count, were refined after results on those cases had been seen, though nothing was fitted to them. It usually binds a localised hole less deeply than the study in r²SCAN does."}, "values": {"host_band_gap_eV": 1.76, "stable_charges": [0, -1], "further_charges_may_be_stable": true, "transition_levels": [{"charges": "0/-1", "above_valence_band_eV": 0.22, "below_conduction_band_eV": 1.54}]}}, "DD-RSH-CAM": {"method": {"name": "DD-RSH-CAM supercell at one k-point, with the atoms relaxed from where r²SCAN+rVV10 left them after a search in PBEsol, and corrected for its size, with r²SCAN+rVV10's changes of energy in a larger supercell of 128 atoms at four k-points", "program": "Our DFT code, after the semilocal runs in VASP 6.6.1, with our own scripts for the search, the relaxations and the size correction", "known_error": "As it's run here, 20 levels of single acceptors were 0.53 eV from measured ones on average, or 122% of their mean depth, and mostly too deep. We count that as a miss. It gave no value for 4 more, which may be the harder ones. The tests of the method as it's run here weren't blind: the calculation, and our rules for which values count, were refined after results on those cases had been seen, though nothing was fitted to them. Localised holes have come out over 1 eV too deep, which for Li in MgO is over 150% of the measured depth."}, "values": {"host_band_gap_eV": 1.79, "stable_charges": [0, -1], "further_charges_may_be_stable": true, "transition_levels": [{"charges": "0/-1", "above_valence_band_eV": 0.29, "below_conduction_band_eV": 1.5}]}}}, "formation_energy_from_the_elements_in_mid_gap": {"about": "The guest comes from its element at 0 K, and any atom that it replaces returns to its own, so no compound limits their chemical potentials. The Fermi level is in the middle of HSE06's gap, and each method has its own lowest charge there. The elements have r²SCAN's structures and magnetic orders in each method, but for weak moments and moves worth under 0.05 eV, and any change that r²SCAN found in a larger supercell is added in each. Unless it's noted otherwise, the r²SCAN and rev-vdW-DF2 values are VASP's, shifted by our DFT code's difference from it on single points in r²SCAN. The HSE06 value comes from the same code and supercells as its levels, with no dispersion forces. The rev-vdW-DF2 value comes from single points in VASP on r²SCAN's structures and spins, at each charge within 0.5 eV of the lowest in r²SCAN. HSE06's and rev-vdW-DF2's formation energies haven't been checked against measurements.", "r²SCAN+rVV10": {"program": "VASP, shifted towards our DFT code", "charge": -1, "energy_eV": 0.99}, "HSE06": {"program": "our DFT code", "charge": -1, "energy_eV": 0.98, "by_charge_with_fermi_level_at_valence_band_top_eV": {"0": 1.64, "−1": 1.86}}, "rev-vdW-DF2": {"program": "VASP, shifted towards our DFT code", "charge": -1, "energy_eV": 0.78}, "agreement": {"on_the_sign": "they agree", "spread_eV": 0.21, "spread_as_percent_of_the_mean_size": 23}}, "explaining_quantities": {"about": "These are for the first supercell, and the charges that came out stable, except those whose energy is only an estimate. Each functional relaxes from the last one's structure, and stops once it's predicted to gain under 8 meV more (16 in r²SCAN, after its first step), so distances may be a few hundredths of an Å off its own minimum, or still the last one's. One k-point can split bonds that should be equal, by as much as 6% for a soft centre in a narrow gap, and so a splitting of that size doesn't show a real distortion. A guest's move off its site may be false too. Orbitals are Kohn–Sham ones at the supercell's one k-point, which misses the band edges, and count from that functional's own valence-band top with no correction for the cell's charge, so they aren't transition levels. The nearest atoms needn't all be bonded.", "host_band_edges_on_r²SCAN+rVV10's_structure_with_the_mean_potentials_aligned": {"r²SCAN+rVV10": {"valence_band_top_eV": 0.0, "conduction_band_bottom_eV": 1.42}, "HSE06": {"valence_band_top_eV": -0.26, "conduction_band_bottom_eV": 1.49}}, "host_static_permittivity_in_r²SCAN_principal_values": [11.5, 11.5, 11.5], "r²SCAN+rVV10": {"moments_and_shares": "within VASP's atomic spheres", "nearest_atoms_of_the_replaced_atom_Å": {"Al": [2.67, 2.67, 2.67, 2.67]}, "by_charge": {"0": {"nearest_atoms_Å": {"Al": [2.6, 2.63, 2.75, 2.78]}, "guest_off_its_site_Å": 0.1, "largest_move_of_a_host_atom_Å": 0.09, "percent_of_the_trapped_carrier_on_the_guest": 33}, "-1": {"no_atom_moved_in_this_functional": true, "nearest_atoms_Å": {"Al": [2.61, 2.61, 2.62, 2.62]}, "guest_off_its_site_Å": 0.02, "largest_move_of_a_host_atom_Å": 0.07, "the_cell's_moment_μB": 0, "highest_filled_orbital": {"eV": 0.08, "percent_on_the_guest": 18}, "lowest_empty_orbital": {"eV": 1.77, "percent_on_the_guest": 1}}}}, "HSE06": {"moments_and_shares": "Hirshfeld's and Voronoi's, in our DFT code", "nearest_atoms_of_the_replaced_atom_Å": {"Al": [2.67, 2.67, 2.67, 2.67]}, "by_charge": {"+1": {"is_settled": false, "nearest_atoms_Å": {"Al": [2.62, 2.62, 2.72, 2.73]}, "guest_off_its_site_Å": 0.08, "largest_move_of_a_host_atom_Å": 0.09, "the_cell's_moment_μB": 0, "highest_filled_orbital": {"eV": -0.37, "percent_on_the_guest": 16}, "lowest_empty_orbital": {"eV": 0.26, "percent_on_the_guest": 13}}, "0": {"nearest_atoms_Å": {"Al": [2.62, 2.63, 2.7, 2.72]}, "guest_off_its_site_Å": 0.06, "largest_move_of_a_host_atom_Å": 0.08, "the_cell's_moment_μB": 1, "moment_on_the_guest_μB": 0.23, "highest_filled_orbital": {"eV": -0.04, "percent_on_the_guest": 8}, "lowest_empty_orbital": {"eV": 0.43, "percent_on_the_guest": 19}}, "-1": {"no_atom_moved_in_this_functional": true, "nearest_atoms_Å": {"Al": [2.61, 2.61, 2.62, 2.62]}, "guest_off_its_site_Å": 0.02, "largest_move_of_a_host_atom_Å": 0.07, "the_cell's_moment_μB": 0, "highest_filled_orbital": {"eV": 0.04, "percent_on_the_guest": 11}, "lowest_empty_orbital": {"eV": 2.11, "percent_on_the_guest": 1}}}}, "DD-RSH-CAM": {"moments_and_shares": "Hirshfeld's and Voronoi's, in our DFT code", "nearest_atoms_of_the_replaced_atom_Å": {"Al": [2.67, 2.67, 2.67, 2.67]}, "by_charge": {"+1": {"is_settled": false, "nearest_atoms_Å": {"Al": [2.62, 2.62, 2.72, 2.73]}, "guest_off_its_site_Å": 0.08, "largest_move_of_a_host_atom_Å": 0.09, "the_cell's_moment_μB": 0, "highest_filled_orbital": {"eV": -0.35, "percent_on_the_guest": 16}, "lowest_empty_orbital": {"eV": 0.41, "percent_on_the_guest": 13}}, "0": {"nearest_atoms_Å": {"Al": [2.63, 2.63, 2.7, 2.71]}, "guest_off_its_site_Å": 0.06, "largest_move_of_a_host_atom_Å": 0.07, "the_cell's_moment_μB": 1, "moment_on_the_guest_μB": 0.22, "highest_filled_orbital": {"eV": -0.03, "percent_on_the_guest": 8}, "lowest_empty_orbital": {"eV": 0.55, "percent_on_the_guest": 18}}, "-1": {"no_atom_moved_in_this_functional": true, "nearest_atoms_Å": {"Al": [2.61, 2.61, 2.62, 2.62]}, "guest_off_its_site_Å": 0.02, "largest_move_of_a_host_atom_Å": 0.07, "the_cell's_moment_μB": 0, "highest_filled_orbital": {"eV": 0.04, "percent_on_the_guest": 11}, "lowest_empty_orbital": {"eV": 2.14, "percent_on_the_guest": 1}}}}}, "structure": {"host": {"relaxed_in": "r²SCAN+rVV10", "relaxed_by": "our DFT code", "cell": {"a": 6.158}, "sites": [["Al", "4a", 0, 0, 0], ["Sb", "4c", 0.25, 0.25, 0.25]], "starting_structure": "a measured one from the Crystallography Open Database"}, "defect_in_r²SCAN+rVV10": {"supercell_vectors_Å": [[9.237, 0.0, -9.237], [0.0, 9.237, -9.237], [9.237, 9.237, 0.0]], "the_16_nearest_atoms_from_the_guest_by_charge_Å": {"0": [["Al", 1.51, -1.45, 1.53], ["Al", -1.55, -1.46, -1.55], ["Al", 1.5, 1.72, -1.54], ["Al", -1.57, 1.72, 1.53], ["Sb", 3.06, -3.0, 0.01], ["Sb", -0.01, -3.0, 3.07], ["Sb", 3.03, 0.09, -3.06], ["Sb", -0.03, -3.0, -3.1], ["Sb", -3.11, -2.99, -0.02], ["Sb", -3.07, 0.08, 3.04], ["Sb", 3.06, 0.07, 3.07], ["Sb", -3.09, 0.07, -3.08], ["Sb", 3.07, 3.19, 0.0], ["Sb", -0.01, 3.18, 3.08], ["Sb", -0.03, 3.18, -3.1], ["Sb", -3.11, 3.18, -0.03]], "-1": [["Al", 1.51, 1.49, -1.52], ["Al", -1.52, 1.49, 1.51], ["Al", -1.5, -1.53, -1.5], ["Al", 1.5, -1.53, 1.5], ["Sb", -0.02, 3.06, 3.07], ["Sb", 3.07, 3.06, -0.02], ["Sb", 3.07, -0.04, 3.07], ["Sb", 0.02, 3.06, -3.08], ["Sb", -3.07, -0.04, -3.07], ["Sb", -3.08, 3.06, 0.01], ["Sb", 3.08, -0.01, -3.09], ["Sb", 0.01, -3.09, 3.08], ["Sb", 3.08, -3.09, 0.01], ["Sb", -3.08, -3.09, -0.01], ["Sb", -0.02, -3.09, -3.08], ["Sb", -3.09, -0.01, 3.08]]}}}, "notes": {"on all the methods": ["Charges from +1 to −1 were calculated, in a supercell of 54 atoms whose images lie 13.1 Å apart. There, at one mean-value k-point, away from Γ, VASP relaxed 21 defect structures with PBEsol, and then, with r²SCAN+rVV10, the best at each charge that the defect held. A relaxation stops, often at its first step in the second functional, once it is predicted to gain under 4 meV more in the first or 8 meV in the second (16 after its first step), and that gain is counted. One that runs out of steps may have up to 50 meV left. The size correction (after Kumagai and Oba) uses a static permittivity of 11.5. Of the structures in PBEsol, 12 began from random distortions, at charges of +1, 0 and −1. Where PBEsol left other forms near the best there, the lowest few were relaxed in r²SCAN+rVV10 too. That stage found no clearly lower state that is counted.", "Only the nearest neighbours are listed, so longer bonds may be left out.", "Every value leaves out spin–orbit coupling, which in r²SCAN+rVV10 narrows the host's gap by 0.21 eV (14%).", "The host was relaxed with its symmetry kept. On a coarser k-mesh that both codes took, VASP's gap with the supercell's PAW files differs from our DFT code's in HSE06 by +0.052 eV (+3.0%), and in DD-RSH-CAM by +0.204 eV (+11.4%). The conduction-band bottom is set by our DFT code's gap, so depths below it from VASP's cells would change by as much against VASP's own.", "DD-RSH-CAM's share of exact exchange comes from the electronic permittivity in r²SCAN, and wasn't made self-consistent. Fitted to the screening in the random-phase approximation on r²SCAN's bands, its inverse range is 1.14 Å⁻¹.", "The search can still miss a lower structure. In 91 settled defects of a random sample, twelve further random starting structures at each charge that they held lowered the least energy at some Fermi level by over 0.1 eV in 11, in r²SCAN's first supercell. The median of those falls was 0.4 eV (17% of the gap), and the largest 1.9 eV. Counting unstable charges too, 27 of 424 states fell by over 0.1 eV. This record's values include no such further random structures.", "To scale any error here, 0.1 eV is 5.7% of this crystal's gap in HSE06. The tests and other runs of ours that the methods' notes cite mostly used earlier builds of the programs."], "on r²SCAN+rVV10": ["Aligned by the mean electrostatic potential, HSE06's valence-band top lies 0.26 eV below r²SCAN+rVV10's, and its conduction-band bottom 0.07 eV above r²SCAN+rVV10's, whose gap is 1.42 eV with the supercell's settings. Unless it is said below, a deep level stays put while those edges move, so its depth changes by that edge's shift.", "With r²SCAN+rVV10, VASP also relaxed the states that are stable or nearly so in a larger supercell, of 128 atoms whose images lie 17.4 Å apart, and corrected them likewise. That changed their energies by +0.05 eV at +1, +0.05 eV at 0, +0.09 eV at 0 with the hole trapped and 0.00 eV at −1. In that cell they and the perfect crystal were last relaxed with four k-points in place of one, which by itself changed their energies by up to 0.01 eV, except that a state with a trapped or a widely spread carrier kept one, and takes that change from a state without it. The results include those changes, while the structures and the relaxation that follows a capture are the first cell's. Any other charge takes the change of the nearest one that was repeated without a trapped carrier. Counting from the valence-band top, the first cell alone gave (0/−1) at 0.37 eV.", "At the level (0/−1) the hole is localised on a single Sn (one with 4 Al neighbours), though it is at the point of spreading. Its energy is taken from the orbital that it empties, in the distorted cell with that orbital filled, since r²SCAN would spread it out, and moves with the valence-band top from r²SCAN to HSE06. It isn't known whether the defect can turn positive, since no starting structure put a second hole into the first one's distortion.", "At a charge of −1, it has 4 Al at 2.61 Å, where Sb had 4 Al at 2.67 Å. At a charge of 0 the defect has the localised hole. 33% of its orbital is on one Sn, with 21% in all on two Sb, up to 4.3 Å away. The Sn's 4 bonds to Al, of 2.61 Å, change by between −0.02 and +0.17 Å.", "The following capture's numbers are only for information, and aren't settled, since the carrier is loosely trapped, and in an earlier test in GaN such a one's emission came out 0.8 eV too low, or 23% of its gap. At a charge of 0 the defect can capture an electron from the conduction-band bottom, which frees 1.48 eV. The atoms then move, by 2.1 amu^½ Å in mass-weighted distance, and give 0.33 eV to phonons, so the emission peaks at 1.15 eV. Of that relaxation, 0.03 eV is the correction for the cell's size, mostly for the ions' polarisation beyond it. The motion and its forces are only those within the cell. By the forces that set off that motion, the phonons' mean energy is 35 meV, and so the Huang–Rhys factor is 9.4. That makes the band 0.25 eV wide at half its height in the cold, and 0.33 eV at 300 K. The two states' parabolas cross 1.0 eV up, which is the classical barrier to capture without light. Any error in HSE06's gap passes into these energies.", "With the Fermi level less than 0.37 eV below the conduction-band bottom its energy is below zero, so it would form until it had pushed the Fermi level back.", "At a charge of +1, where it isn't stable, the last carriers may be the band's own, which only so small a cell holds near the defect. At a charge of 0 the hole is no deeper than so loose a carrier can come out too deep, so it may not be localised at all. In GaN, two holes that spread as far over their neighbours as this one still came out about 0.2 eV too deep, or 6% of its gap, in the larger supercell.", "The chemical potentials rest on energies at 0 K in r²SCAN+rVV10, by our DFT code, of the elements, the host and any competing phases, each relaxed within its symmetry and searched for lower magnetic states in small cells. Those phases were picked from lists of known and predicted crystals by earlier calculations and learned potentials' estimates, so one may have been missed. Unmeasured cells that seem to be only the host with a little of the guest weren't counted."], "on HSE06": ["Our DFT code then relaxed the perfect cell and five of the defect's structures in HSE06, on the same lattice but without dispersion forces. The perfect cell's atoms hardly moved. The valence-band top is the perfect cell's highest level, moved by HSE06's step from its k-point to the true top, and the gap of 1.8 eV is HSE06's by our DFT code.", "A carrier is widely spread in the hybrid. In so small a cell such a hole's exchange with itself and the size correction tend to make its level too deep, and it may really be shallow. The levels beside a charge of +1 aren't settled.", "A charge of +1 isn't counted, since its last carriers are probably the band's own, which only so small a cell holds near the defect.", "At each structure's end our DFT code searched for a lower electronic state, with the net spin free. The atoms were held in that search, so it can miss a state that is lower only once they have moved. For the states that count it found none more than 0.03 eV lower.", "With r²SCAN+rVV10, VASP also relaxed the states that are stable or nearly so in a larger supercell, of 128 atoms whose images lie 17.4 Å apart, and corrected them likewise. That changed their energies by +0.05 eV at +1, +0.09 eV at 0 and 0.00 eV at −1. In that cell they and the perfect crystal were last relaxed with four k-points in place of one, which by itself changed their energies by up to 0.01 eV, except that a state with a trapped or a widely spread carrier kept one, and takes that change from a state without it. HSE06 wasn't run in that cell, and its energies at those charges are given the same changes. Any other charge takes the change of the nearest one that was repeated without a trapped carrier. Where its own hole is spread and not trapped, that state takes the change of the one without it.", "Counting from the valence-band top, the study from r²SCAN+rVV10's energies, in the same gap, has (0/−1) at 0.28 eV. That study's energy at a charge of 0 isn't plain r²SCAN's, whose self-interaction tends to spread a carrier. The trapped hole's energy is taken from its orbital, as calculated in the same structure without that carrier.", "At a charge of −1, it has 4 Al at 2.61 Å, where Sb had 4 Al at 2.67 Å. At a charge of 0, with one unpaired electron and 43% of the atoms' spin on one Sn and two Sb, it has 4 Al at 2.62 to 2.72 Å, where Sb had 4 Al at 2.67 Å. At a charge of +1, it has 4 Al at 2.62 to 2.73 Å, where Sb had 4 Al at 2.67 Å.", "The defect's own relaxation in HSE06 gained 0.02 eV at +1, 0.03 eV at 0 and 0.00 eV at −1. At a charge of +1 a carrier has a wide orbital, which in so small a cell gains up to 0.08 eV too much by exchange with itself, so it may be bound that much less.", "Of that relaxation, 0.03 eV is the correction for the cell's size, mostly for the ions' polarisation beyond it. The motion and its forces are only those within the cell. By the forces that set off that motion, the phonons' mean energy is 35 meV, and so the Huang–Rhys factor is 5.4. That makes the band 0.19 eV wide at half its height in the cold, and 0.25 eV at 300 K. The two states' parabolas cross 2.5 eV up, which is the classical barrier to capture without light. Any error in HSE06's gap passes into these energies. Stiff modes rule the phonons' mean energy, so the Huang–Rhys factor is a lower bound. This hybrid's light, as it's calculated here, wasn't checked against measurement. This capture's relaxation rests on one k-point in the first supercell, and has no usable check on more. ", "No starting structure put a second hole into the first one's distortion, so a state with two may lie lower than any here, which would deepen its level or add one."], "on DD-RSH-CAM": ["Our DFT code then relaxed the perfect cell and five of the defect's structures in DD-RSH-CAM, on the same lattice but without dispersion forces. The perfect cell's atoms hardly moved. The valence-band top is the perfect cell's highest level, moved by DD-RSH-CAM's step from its k-point to the true top, and the gap of 1.8 eV is DD-RSH-CAM's by our DFT code. DD-RSH-CAM's share of exact exchange falls from 100% at short range to 10% at long range, which is the inverse of the crystal's electronic permittivity, and is half way between at 0.4 Å.", "A carrier is widely spread in the hybrid. In so small a cell such a hole's exchange with itself and the size correction tend to make its level too deep, and it may really be shallow. The levels beside a charge of +1 aren't settled.", "A charge of +1 isn't counted, since its last carriers are probably the band's own, which only so small a cell holds near the defect.", "At each structure's end our DFT code searched for a lower electronic state, with the net spin free. The atoms were held in that search, so it can miss a state that is lower only once they have moved. For the states that count it found none more than 0.03 eV lower.", "With r²SCAN+rVV10, VASP also relaxed the states that are stable or nearly so in a larger supercell, of 128 atoms whose images lie 17.4 Å apart, and corrected them likewise. That changed their energies by +0.05 eV at +1, +0.09 eV at 0 and 0.00 eV at −1. In that cell they and the perfect crystal were last relaxed with four k-points in place of one, which by itself changed their energies by up to 0.01 eV, except that a state with a trapped or a widely spread carrier kept one, and takes that change from a state without it. DD-RSH-CAM wasn't run in that cell, and its energies at those charges are given the same changes. Any other charge takes the change of the nearest one that was repeated without a trapped carrier. Where its own hole is spread and not trapped, that state takes the change of the one without it.", "As the Fermi level rises through the gap, the defect's charge seems to go from +1 to 0, then −1. (+1/0) isn't settled, and came out 0.13 eV above the valence-band top and 1.66 eV below the conduction-band bottom. (0/−1) lies 0.29 eV above the valence-band top and 1.50 eV below the conduction-band bottom.", "Counting from the valence-band top, the study from r²SCAN+rVV10's energies, in HSE06's gap of 1.8 eV, has (0/−1) at 0.28 eV. That puts (0/−1) 1.48 eV below HSE06's conduction-band bottom. That study's energy at a charge of 0 isn't plain r²SCAN's, whose self-interaction tends to spread a carrier. The trapped hole's energy is taken from its orbital, as calculated in the same structure without that carrier.", "At a charge of −1, it has 4 Al at 2.61 Å, where Sb had 4 Al at 2.67 Å. At a charge of 0, with one unpaired electron and 41% of the atoms' spin on one Sn and two Sb, it has 4 Al at 2.63 to 2.71 Å, where Sb had 4 Al at 2.67 Å. At a charge of +1, it has 4 Al at 2.62 to 2.73 Å, where Sb had 4 Al at 2.67 Å.", "The defect's own relaxation in DD-RSH-CAM gained 0.02 eV at +1, 0.04 eV at 0 and 0.00 eV at −1. At a charge of +1 a carrier has a wide orbital, which in so small a cell gains up to 0.16 eV too much by exchange with itself, so it may be bound that much less.", "At a charge of 0 the defect can capture an electron from the conduction-band bottom, which frees 1.50 eV. Of that relaxation, 0.03 eV is the correction for the cell's size, mostly for the ions' polarisation beyond it. The motion and its forces are only those within the cell. By the forces that set off that motion, the phonons' mean energy is 35 meV, and so the Huang–Rhys factor is 4.8. That makes the band 0.18 eV wide at half its height in the cold, and 0.24 eV at 300 K. The two states' parabolas cross 2.7 eV up, which is the classical barrier to capture without light. Any error in DD-RSH-CAM's gap passes into these energies. Stiff modes rule the phonons' mean energy, so the Huang–Rhys factor is a lower bound. This hybrid's light, as it's calculated here, wasn't checked against measurement. This capture's relaxation rests on one k-point in the first supercell, and has no usable check on more. ", "No starting structure put a second hole into the first one's distortion, so a state with two may lie lower than any here, which would deepen its level or add one."]}, "run_times": ["HSE06 single point, with a search for lower states, in our DFT code (54 atoms): 125 s on 8 vCPUs (AMD EPYC).", "HSE06 relaxation, with a search for lower states, in our DFT code (54 atoms): 87 s on 8 vCPUs (AMD EPYC).", "HSE06 band edges of the host in our DFT code (2 atoms): 5 s on 16 vCPUs (AMD EPYC).", "HSE06 relaxation, with a search for lower states, in our DFT code, 5 runs (54 atoms): 10 to 22 s each on one H200.", "DD-RSH-CAM single point, with a search for lower states, in our DFT code (54 atoms): 146 s on 8 vCPUs (AMD EPYC).", "DD-RSH-CAM relaxation, with a search for lower states, in our DFT code (54 atoms): 109 s on 8 vCPUs (AMD EPYC).", "DD-RSH-CAM band edges of the host in our DFT code (2 atoms): 6 s on 16 vCPUs (AMD EPYC).", "DD-RSH-CAM relaxation, with a search for lower states, in our DFT code, 5 runs (54 atoms): 21 to 31 s each on one H200.", "HSE06 single point, with a search for lower states, in our DFT code (54 atoms): 12 s on one H200.", "DD-RSH-CAM single point, with a search for lower states, in our DFT code (54 atoms): 11 s on one H200.", "HSE06 single point of a reference in our DFT code, 2 runs (2 atoms): 12 to 18 s each on 8 vCPUs (AMD EPYC).", "r²SCAN+rVV10 single point, with a search for lower states, in our DFT code, 3 runs (54 atoms): 38 to 75 s each on 8 vCPUs (Intel Xeon).", "r²SCAN+rVV10 single point of a reference in our DFT code, 2 runs (2 atoms): 5 to 8 s each on 8 vCPUs (AMD EPYC, Intel Xeon)."]}